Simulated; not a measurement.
{"formula": "MgScGaO4", "space_group": "Imma", "property": "point defect", "of": {"defect": "Al on Mg's site"}, "method": {"name": "HSE06 supercell at one k-point, with the atoms held where r²SCAN left them after a search in PBEsol, and corrected for its size", "program": "VASP 6.6.1, with our DFT code for the band gap and the permittivities, and pydefect 0.10.1 for the correction"}, "notes": ["Charges from +1 to −1 were calculated, in a supercell of 84 atoms whose images lie 10.3 Å apart. There, at one mean-value k-point, away from Γ, VASP relaxed nine defect structures with PBEsol, and then, with r²SCAN, the best at each charge that the defect held. A relaxation stops, often at its first step in the second functional, once it is predicted to gain under 4 meV more in the first or 8 meV in the second, and that gain is counted. One that runs out of steps may have up to 50 meV left. The size correction (after Kumagai and Oba) uses a static permittivity of 11.2 to 12.2 by axis.", "Only the nearest neighbours are listed, so longer bonds may be left out.", "The remaining notes are on the crystal's structure and ground state.", "The gap in r²SCAN is typically 20 to 30% too narrow, by our tests."], "caution": "Some of these results are doubtful; see the notes after them.", "structure": {"cell": {"a": 5.943, "b": 6.068, "c": 8.454}, "sites": [["Mg", "4c", 0.25, 0.25, 0.25], ["Sc", "4a", 0, 0, 0], ["Ga", "4e", 0, 0.25, 0.6293], ["O", "8h", 0, 0.007, 0.2468], ["O", "8i", 0.2435, 0.25, 0.0031]], "relaxed_in": "r²SCAN", "starting_structure": "a calculated one from the Alexandria database"}, "values": {"host_band_gap_eV": 4.78, "stable_charges": [1, 0], "transition_levels": [{"charges": "+1/0", "above_valence_band_eV": 4.73, "below_conduction_band_eV": 0.04, "kind": "shallow donor"}]}, "ground_state": {"method": "r²SCAN", "program": "our DFT code", "energy_above_hull_meV_per_atom": 36, "magnetic_order": "none"}, "notes_on_the_results": {"notes": ["VASP then ran HSE06 on two of the defect's structures and on the perfect cell, with the atoms held. Those are the states that were stable in r²SCAN or might become so, and the hybrid hasn't tested any other charge. The valence-band top is the perfect cell's highest level, moved by r²SCAN's step from its k-point to the true top, and the gap of 4.8 eV is HSE06's by our DFT code.", "As the Fermi level rises through the gap, the defect's charge goes from +1 to 0. (+1/0) is shallow: no deeper state of its electron was found, and a hydrogen-like model with a calculated band mass of 0.44 free-electron masses binds it by roughly 0.045 eV. No negative state was found to be stable in the gap.", "Counting from the valence-band top, the study from r²SCAN's energies, in the same gap, has (+1/0) shallow, about 0.045 eV from the conduction-band bottom by a hydrogen-like model.", "At a charge of +1, it has 6 O at 1.95 Å, where Mg had 6 O at 2.09 Å.", "In HSE06 some of the charge is in a band at a charge of 0, so that state is left out.", "At a charge of −1 the extra electrons spread widely from each of the search's usual starting structures that settled in PBEsol, whose conduction band lies too low. So three distorted starting structures were relaxed again at a k-point where that band lies 0.49 eV higher. None gave a settled structure with those electrons localised in the gap. A DX centre isn't ruled out.", "These further numbers aren't settled. A state at a charge of 0 isn't counted, since some of the charge is in a band. If it is counted, then by HSE06's own states, at +1 and 0, (+1/0) lies 0.38 eV inside the conduction band. The energy of so spread an electron depends on the cell. At its one k-point, the perfect crystal's lowest empty level lies 0.73 eV above the conduction-band bottom, and the electron gains up to 0.14 eV by exchange with itself.", "A shallow level's depth isn't the hybrid's own, since the model takes its mass and permittivity from the study in r²SCAN. HSE06 often makes so wide a gap too narrow, by a few tenths of an eV or, in the widest, by over 2 eV, so levels may lie further from one edge or both than is given, and one just inside the true gap may be missed."], "on_the_method": {"known_error": "Twenty donors' levels were 0.13 eV from measured ones on average, but the eight deeper than 0.1 eV were 0.3 off and the worst 1.2."}}, "run_times": {"this_property": ["Our DFT code, r²SCAN single point (14 atoms, 4×4×4 k-mesh): 8 s on 4 vCPUs (Intel Xeon).", "Our DFT code, HSE06 single point with band energies (14 atoms, 45 k-points, bands at 2 k-points): 18 s on 16 vCPUs (AMD EPYC).", "Our DFT code, r²SCAN single point with band energies (14 atoms, 5×5×5 k-mesh, bands at 4 k-points): 10 s on 4 vCPUs (Intel Xeon).", "Our DFT code, r²SCAN DFPT Γ-point phonons, permittivity and Born charges with their ground state (14 atoms, 4×4×4 k-mesh, further k-points of its own for the field's response): 21 s on 16 vCPUs (AMD EPYC).", "pydefect, finite-size charge corrections, 12 runs: 1 to 2 s each on 4 vCPUs (AMD EPYC), summing to 21 s.", "Its runs, timed or not, include those on the perfect crystal, and the semilocal search for the defect's structures."]}}